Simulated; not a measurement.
{"formula": "Cs3In2I7", "space_group": "I4/mmm", "property": "phonon spectrum", "method": {"name": "harmonic phonons by finite displacements in r²SCAN+rVV10", "program": "Our DFT code for the forces and phonopy 4.13 for the interpolation, with our own scripts for the force constants and sums", "known_error": "In our tests of r²SCAN, 11 of 136 crystals with a measured structure had an imaginary mode, and in 7 crystals whose lowest mode was at 20i to 73i cm⁻¹, VASP's lay within 9 cm⁻¹ of it."}, "notes": ["The force constants are from frozen waves at 4 distinct wavevectors, on a superlattice that is at least 11 Å across.", "The electrons are smeared by 0.15 eV, which weakens any anomaly that comes from the Fermi surface.", "The zone's boundary is listed only where a wave doubles the cell.", "In a metal an imaginary mode can depend on the functional: in our test on a compound without moments, one of about 70i cm⁻¹ in r²SCAN was a real 75 in PBEsol.", "The k-points can move a metal's low modes far: in our tests a denser mesh raised one by half in one metal, and made a large imaginary one real in another.", "The dispersion's lines are in the reciprocal axes of the conventional cell, and run from Γ up to the wave that doubles the primitive cell. A point with * is interpolated, which is least sure for the lowest branches, and can make a real mode imaginary.", "A negative frequency is an imaginary one.", "Wavevectors q are in the reciprocal axes of the conventional cell.", "The values leave out spin–orbit coupling."], "caution": "Some of these results are doubtful; see the notes after them.", "values": {"has_imaginary_modes": true, "most_imaginary_frequency_cm-1": -28, "most_imaginary_at": "q = (1/2, 1/2, 0)", "highest_frequency_cm-1": 130, "optical_frequencies_at_gamma_cm-1": [16, 16, 28, 28, 31, 31, 33, 33, 38, 38, 38, 40, 40, 43, 47, 47, 47, 48, 51, 51, 56, 56, 56, 56, 59, 75, 83, 90, 114, 129, 129, 130, 130], "frequencies_at_zone_boundary_cm-1": {"q = (1/2, 1/2, 0)": [-28, 10, 13, 20, 22, 28, 28, 32, 32, 34, 36, 36, 37, 37, 38, 38, 39, 45, 55, 55, 56, 57, 59, 59, 66, 67, 70, 85, 95, 104, 108, 108, 117, 117, 118, 118], "q = (0, 0, 1)": [5, 5, 15, 15, 24, 28, 28, 28, 32, 32, 33, 33, 35, 38, 38, 40, 40, 46, 47, 47, 47, 48, 56, 56, 56, 56, 62, 69, 69, 86, 93, 108, 129, 129, 130, 130], "q = (1/2, 0, 1/2)": [17, 24, 25, 25, 27, 28, 29, 29, 31, 34, 38, 38, 39, 39, 43, 46, 46, 51, 51, 52, 54, 56, 56, 59, 59, 65, 68, 75, 92, 96, 103, 108, 122, 122, 127, 128]}, "dispersion_cm-1": {"(ζ, 0, 0)": {"ζ = 0": [0, 0, 0, 16, 16, 28, 28, 31, 31, 33, 33, 38, 38, 38, 40, 40, 43, 47, 47, 47, 48, 51, 51, 56, 56, 56, 56, 59, 75, 83, 90, 114, 129, 129, 130, 130], "ζ = 1/2*": [18, 24, 24, 25, 27, 28, 29, 29, 31, 34, 38, 39, 39, 39, 43, 46, 46, 50, 51, 52, 54, 56, 56, 57, 61, 64, 68, 75, 92, 96, 103, 107, 122, 122, 127, 128], "ζ = 1": [5, 5, 15, 15, 24, 28, 28, 28, 32, 32, 33, 33, 35, 38, 38, 40, 40, 46, 47, 47, 47, 48, 56, 56, 56, 56, 62, 69, 69, 86, 93, 108, 129, 129, 130, 130]}, "(ζ, ζ, 0)": {"ζ = 0": [0, 0, 0, 16, 16, 28, 28, 31, 31, 33, 33, 38, 38, 38, 40, 40, 43, 47, 47, 47, 48, 51, 51, 56, 56, 56, 56, 59, 75, 83, 90, 114, 129, 129, 130, 130], "ζ = 1/4*": [15, 21, 24, 27, 28, 30, 31, 31, 32, 33, 34, 35, 37, 37, 44, 45, 45, 46, 52, 53, 53, 56, 57, 61, 66, 70, 73, 80, 81, 83, 89, 106, 122, 123, 128, 128], "ζ = 1/2": [-28, 10, 13, 20, 22, 28, 28, 32, 32, 34, 36, 36, 37, 37, 38, 38, 39, 45, 55, 55, 56, 57, 59, 59, 66, 67, 70, 85, 95, 104, 108, 108, 117, 117, 118, 118]}, "(0, 0, ζ)": {"ζ = 0": [0, 0, 0, 16, 16, 28, 28, 31, 31, 33, 33, 38, 38, 38, 40, 40, 43, 47, 47, 47, 48, 51, 51, 56, 56, 56, 56, 59, 75, 83, 90, 114, 129, 129, 130, 130], "ζ = 1/2*": [3, 3, 13, 15, 15, 28, 28, 32, 32, 33, 33, 35, 38, 38, 39, 40, 40, 46, 47, 47, 47, 48, 56, 56, 56, 56, 58, 63, 73, 84, 91, 112, 129, 129, 130, 130], "ζ = 1": [5, 5, 15, 15, 24, 28, 28, 28, 32, 32, 33, 33, 35, 38, 38, 40, 40, 46, 47, 47, 47, 48, 56, 56, 56, 56, 62, 69, 69, 86, 93, 108, 129, 129, 130, 130]}}, "density_of_states": {"bin_width_cm-1": 10, "percent_of_modes": [0, 5, 12, 23, 12, 14, 8, 3, 3, 5, 3, 2, 10], "percent_imaginary": 0.3}, "mean_frequency_cm-1": null, "zero_point_energy_meV_per_atom": null, "vibrational_entropy_J_per_K_mol_atoms": null, "isochoric_heat_capacity_J_per_K_mol_atoms": null}, "structure": {"cell": {"a": 5.971, "c": 31.324}, "sites": [["Cs", "2a", 0, 0, 0], ["Cs", "4e", 0, 0, 0.1804], ["In", "4e", 0, 0, 0.3991], ["I", "2b", 0, 0, 0.5], ["I", "4e", 0, 0, 0.3014], ["I", "8g", 0, 0.5, 0.0961]], "relaxed_in": "r²SCAN+rVV10", "starting_structure": "a calculated one from the Alexandria database"}, "ground_state": {"method": "r²SCAN+rVV10", "program": "our DFT code", "energy_above_hull_meV_per_atom": 25, "magnetic_order": "none"}, "notes_on_the_results": {"notes": ["The imaginary modes weren't calculated again with more k-points, although too few can make one where the bands are steep.", "There are imaginary modes at 1 of the 4 wavevectors that were calculated. The lowest calculated mode is 28i cm⁻¹ at q = (1/2, 1/2, 0). It has 72% of its kinetic energy on I and 25% on In. So the crystal, as calculated, would distort at 0 K, unless zero-point motion prevents it. Heat can make such a structure stable, which harmonic phonons can't show.", "The sums over the modes don't count as values, since they need every mode to be real. With every imaginary mode, which is 0.3% of all, taken as a real one of the same size, the sums over the zone give a mean frequency of 57 cm⁻¹, a zero-point energy of 10.6 meV per atom, and at 298 K an entropy of 61.0 and a heat capacity of 24.7 J/(K·mol of atoms).", "It's calculated as a metal, without LO–TO splitting, so if the real crystal has a gap, the top of each band of modes may be too low.", "The remaining notes are on the crystal's structure and ground state.", "In our runs, under 1% of the halogen-rich crystals that began from a measured structure were metals without moments. So the real crystal may distort, split its valences or take moments, and have a gap, though HSE06 seldom opened one in such a metal's own structure."]}, "run_times": {"this_property": ["Our DFT code, r²SCAN+rVV10 single point, 38 runs: from 8 s (12 atoms, 200 k-points) to 4.4 min (24 atoms, 100 k-points) on 16 vCPUs, summing to 73 min.", "phonopy, phonon spectrum and thermal properties from given force constants (12 atoms): 2 s on 4 vCPUs (Intel Xeon).", "phonopy, phonon density of states from given force constants (12 atoms): 3 s on 4 vCPUs (Intel Xeon).", "phonopy, phonon dispersion from given force constants (12 atoms): 2 s on 4 vCPUs (Intel Xeon).", "Together these used 19 vCPU-hours."]}}